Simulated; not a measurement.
{"formula": "K2Cu3Ge5O14", "space_group": "P-1", "property": "orbital make-up of the electronic states", "method": {"name": "r²SCAN+U (U = 3 eV on Cu), with Löwdin's projections of the states", "program": "our DFT code", "known_error": "In our tests on eleven compounds of Cr to Ni, VASP's U, which acts on other orbitals than our DFT code's, gave the d states 1 to 9 points more of the valence edge, in one made the lowest empty state another band's, and moved the d states' centre up by up to 0.4 eV and the anion's p down by up to 0.6 in the five where those were compared, while another choice of orbitals often changes a share by 10 to 60% of itself."}, "notes": ["Our DFT code projects the states on free atoms' orbitals, made orthogonal by Löwdin's method, and our own script averages over energy, so counts and shares are approximate.", "A shell's centre is the mean energy of the middle 80% of its filled states, over all its element's atoms, and its marks are the means around their 10% and 90% points. Its count includes its share of the bonds, so a formally empty shell has one too.", "What a shell has below the lowest energy that is counted, as in the 2s bands of N, O and F, is left out, so its count can be short.", "Energies are from the valence-band top, and states are counted down to −12 eV, or −17 for K 3p and Ge 4s. A shell may have gaps between its marks, so its centre is a mean and needn't be a level. Weight in a distant band can pull a mark far out, and the centre too.", "The U lowers the filled states of the shell that it acts on and raises the empty ones, so these figures depend on its size.", "The shares of the highest filled and the lowest empty state are means over any states that are degenerate with them. Those within 0.3 eV can differ, since a flatter band nearby can outweigh that state.", "The rest of the states lies in shells that aren't named, such as most elements' outer s, or in no orbital, as between the atoms. Most metals' empty p shells aren't projected on, so their neighbours' counts and shares take in part of that weight.", "The remaining notes are on the crystal's structure and ground state.", "In our tests on ten oxides and oxychlorides of divalent Cu, the gap in r²SCAN with a U missed measured ones by 0.4 eV on average, and was from 1.0 too narrow to 0.4 too wide.", "r²SCAN+U can choose the wrong magnetic order, or give one to a crystal that really has none."], "caution": "The crystal's structure or ground state is in some doubt; see the notes after the results.", "values": {"filled_shells": {"K 3p": {"electrons_per_atom": 6.0, "centre_eV": -12.5, "lower_mark_eV": -12.7, "upper_mark_eV": -12.4}, "Cu 3d": {"electrons_per_atom": 9.2, "centre_eV": -3.24, "lower_mark_eV": -5.6, "upper_mark_eV": -1.2}, "Ge 4s": {"electrons_per_atom": 0.6, "centre_eV": -8.21, "lower_mark_eV": -9.6, "upper_mark_eV": -5.0}, "Ge 4p": {"electrons_per_atom": 1.0, "centre_eV": -5.08, "lower_mark_eV": -7.1, "upper_mark_eV": -2.7}, "O 2p": {"electrons_per_atom": 5.1, "centre_eV": -3.3, "lower_mark_eV": -6.7, "upper_mark_eV": -1.2}}, "shares_within_0.3_eV_of_the_valence_band_top_percent": {"O 2p": 74, "Cu 3d": 22, "Ge 4p": 1, "the rest": 3}, "shares_within_0.3_eV_of_the_conduction_band_bottom_percent": {"Cu 3d": 66, "O 2p": 24, "Ge 4p": 2, "Ge 4s": 1, "the rest": 7}, "shares_of_the_highest_filled_state_percent": {"O 2p": 75, "Cu 3d": 21, "Ge 4p": 1, "the rest": 3}, "shares_of_the_lowest_empty_state_percent": {"Cu 3d": 66, "O 2p": 22, "Ge 4p": 3, "Ge 4s": 2, "the rest": 8}}, "structure": {"cell": {"a": 6.212, "b": 7.169, "c": 7.846, "alpha": 81.6, "beta": 71.51, "gamma": 80.2}, "sites": [["K", "2i", 0.2727, 0.514, 0.8413], ["Cu", "1a", 0, 0, 0], ["Cu", "2i", 0.3438, 0.0277, 0.6723], ["Ge", "1d", 0.5, 0, 0], ["Ge", "2i", 0.1734, 0.7301, 0.3036], ["Ge", "2i", 0.2101, 0.2622, 0.3145], ["O", "2i", 0.0556, 0.1843, 0.7809], ["O", "2i", 0.08, 0.7223, 0.544], ["O", "2i", 0.2292, 0.1729, 0.1152], ["O", "2i", 0.2665, 0.498, 0.2348], ["O", "2i", 0.3165, 0.8929, 0.9072], ["O", "2i", 0.3985, 0.1621, 0.4356], ["O", "2i", 0.4287, 0.828, 0.2187]], "relaxed_in": "r²SCAN+U (U = 3 eV on Cu)", "starting_structure": "a calculated one from the Materials Project"}, "ground_state": {"method": "r²SCAN+U", "program": "our DFT code", "energy_above_hull_meV_per_atom": 16, "magnetic_order": "antiferromagnetic"}, "notes_on_the_results": {"notes": ["The highest energy at which K 3p holds most of the states is −12.37 eV, and the next band begins 2.45 eV above that.", "The remaining notes are on the crystal's structure and ground state.", "The electrons with a U may settle in several states, and this is the lowest that a search found in this cell."]}, "run_times": {"this_property": ["Our DFT code, r²SCAN+U single point with density of states (48 atoms, 48 k-points, 288-point k-mesh for the density of states, spin-polarised): 6.0 min on 16 vCPUs (AMD EPYC)."]}}